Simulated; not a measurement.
{"formula": "Ru2HfSb", "space_group": "P4/mmm", "property": "electric field gradients and quadrupole couplings", "method": {"name": "r²SCAN", "program": "dft", "known_error": "In our tests on 74 crystals, 83 quadrupole couplings of various elements lay typically 10% from the measured ones, and within 25% four times in five, though small ones can be far off."}, "notes": ["The gradients are for atoms at rest. Vzz is the tensor's principal value of largest size. A coupling is the size of eQVzz/h, for the isotope's tabulated quadrupole moment Q (Stone, IAEA, INDC(NDS)-0833, 2021).", "Spin–orbit coupling is left out, which can move the gradients at and beside Hf and Sb. In our tests it moved some heavy elements' by next to nothing, and Bi's in Bi₂Se₃ by over half."], "caution": "Some of these results are doubtful; see the notes after them.", "values": {"sites": {"Ru": {"Vzz_1e21_V_per_m2": -2.97, "asymmetry": 0.66, "isotope": "101Ru", "quadrupole_coupling_size_MHz": 33.0, "highest_NQR_line_MHz": 9.23}, "Hf": {"Vzz_1e21_V_per_m2": -15.9, "asymmetry": 0.0, "isotope": "177Hf", "quadrupole_coupling_size_MHz": 1297, "highest_NQR_line_MHz": 278}, "Sb": {"Vzz_1e21_V_per_m2": 1.92, "asymmetry": 0.0, "Vzz_axis": "along c", "isotope": "121Sb", "quadrupole_coupling_size_MHz": 25.2, "highest_NQR_line_MHz": 7.56}}}, "structure": {"cell": {"a": 4.37, "c": 3.48}, "sites": [["Ru", "2e", 0, 0.5, 0.5], ["Hf", "1a", 0, 0, 0], ["Sb", "1c", 0.5, 0.5, 0]], "relaxed_in": "r²SCAN", "starting_structure": "a calculated one from the Alexandria database"}, "ground_state": {"method": "r²SCAN", "program": "dft", "energy_above_hull_meV_per_atom": 105, "magnetic_order": "none"}, "notes_on_the_results": {"notes": ["At Sb, a coarser mesh of k-points changes the gradient by 10%.", "By Löwdin's projections, Sb's p orbital along the axis of Vzz holds 1.05 electrons, and the two across it 1.11 each on average. These counts move charge from anions to cations, so they compare only between sites with like neighbours, and to about 0.03 electron. In our tests an imbalance of under 0.2 electron followed the gradient poorly.", "At Ru and Hf, a coarser mesh of k-points may change the gradient by up to a quarter, or by 0.04 × 10²¹ V/m² where it is small.", "The remaining notes are on the crystal's structure and ground state.", "Another structure of this formula, one built by analogy with a form of HfTc₂Sb, in space group I4/mmm, lies 8 meV per atom below the crystal."]}, "run_times": {"this_property": ["r²SCAN single point with electric field gradients (4 atoms, 14,904 k-points): 17 s on 16 vCPUs (AMD EPYC).", "r²SCAN single point with electric field gradients (4 atoms, 5,746 k-points): 23 s on 4 vCPUs (AMD EPYC).", "r²SCAN single point (4 atoms, 3,146 k-points): 20 s on 4 vCPUs (AMD EPYC).", "Together these used 7.4 vCPU-minutes."]}}